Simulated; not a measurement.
{"series": "Capture at the (+1/0) level of O_i in bixbyite In₂O₃, alone and with a neighbouring defect", "what_changes": "the neighbour", "about": "These values are gathered from the members' own records, and the series may have further members that aren't given here. A pair of members is compared in the methods that have both. The methods disagree on it if two put it in opposite orders, each by more than any stated margin, and it's otherwise too close to tell if one is within that margin. Signs are counted likewise. A percentage is null where the mean size is within the margin. Agreement between methods doesn't show that they're right.", "quantities": [{"quantity": "the level above the valence band, in eV", "methods_and_checks": ["DFT, in supercells of 120 to 224 sites, with the screened hybrid HSE06, r²SCAN with 1/ε∞ of exact exchange (DD-r²SCAN), the middle-range hybrid HISS and plain r²SCAN. Each has its own band edges and its own curves, along the line between the two charges' minima. A small v is a vacancy. HSE06's levels passed their lab check, missing 55 measured ones, mostly in Si, Ge and GaN, by 0.13 eV on average (10% of the gap), while HISS's and r²SCAN's failed it. HSE06's differences within a host missed by 0.14 eV, nearly their own mean size, its only three in oxides were about 0.4 eV too shallow, and no gate oxide or silicon nitride was checked."], "members": [{"member": "O_i", "HSE06": 1.03, "DD-r²SCAN": 1.46, "HISS": 1.45, "r²SCAN": 0.32}, {"member": "O_i–O_i", "HSE06": 1.11, "DD-r²SCAN": 1.54, "HISS": 1.52}, {"member": "Ga_In–O_i", "note": "It lies on site 2 of In's 2 kinds (6 O at a mean 2.19 Å in the crystal).", "HSE06": 1.12, "DD-r²SCAN": 1.56, "HISS": 1.54, "r²SCAN": 0.41}, {"member": "Zr_In–O_i", "note": "It lies on site 2 of In's 2 kinds (6 O at a mean 2.19 Å in the crystal). 0 is never the stable charge. Its own record has further notes.", "HSE06": 2.41, "DD-r²SCAN": 2.73, "HISS": 2.98, "r²SCAN": 1.4}, {"member": "Mo_In–O_i", "note": "It lies on site 2 of In's 2 kinds (6 O at a mean 2.19 Å in the crystal). It's outside the gap in r²SCAN.", "HSE06": 2.32, "DD-r²SCAN": 2.65, "HISS": 2.51, "r²SCAN": 1.81}, {"member": "Hf_In–O_i", "note": "It lies on site 2 of In's 2 kinds (6 O at a mean 2.19 Å in the crystal). 0 is never the stable charge. Its own record has further notes.", "HSE06": 2.39, "DD-r²SCAN": 2.71, "HISS": 2.96, "r²SCAN": 1.38}], "agreement": {"margin": 0.03, "all methods": {"on_each_member's_sign": {"agree": 6, "disagree": 0}, "on_each_pair's_order": {"agree": 11, "disagree": 2, "too_close_to_tell": 2}}, "DD-r²SCAN against HSE06": {"on_each_member's_sign": {"agree": 6, "disagree": 0}, "on_each_pair's_order": {"agree": 13, "disagree": 0, "too_close_to_tell": 2}, "mean_difference": 0.378, "mean_absolute_difference_as_percent_of_the_mean_size": 21.9, "mean_absolute_difference_in_changes_between_members_as_percent_of_their_mean_size": 8.6}, "HISS against HSE06": {"on_each_member's_sign": {"agree": 6, "disagree": 0}, "on_each_pair's_order": {"agree": 13, "disagree": 0, "too_close_to_tell": 2}, "mean_difference": 0.43, "mean_absolute_difference_as_percent_of_the_mean_size": 24.9, "mean_absolute_difference_in_changes_between_members_as_percent_of_their_mean_size": 19.9}, "r²SCAN against HSE06": {"on_each_member's_sign": {"agree": 5, "disagree": 0}, "on_each_pair's_order": {"agree": 7, "disagree": 2, "too_close_to_tell": 1}, "mean_difference": -0.79, "mean_absolute_difference_as_percent_of_the_mean_size": 42.6, "mean_absolute_difference_in_changes_between_members_as_percent_of_their_mean_size": 32.3}}}, {"quantity": "the mean of the two charges' relaxation energies, in eV", "methods_and_checks": ["DFT, in supercells of 120 to 224 sites, with the screened hybrid HSE06, r²SCAN with 1/ε∞ of exact exchange (DD-r²SCAN), the middle-range hybrid HISS and plain r²SCAN. Each has its own band edges and its own curves, along the line between the two charges' minima. A small v is a vacancy. These missed their lab check: 20 in HSE06, mostly in GaN, were too large by 0.17 eV on average (53% of their mean), as an offset and not a factor, though changes within a host were good to 28%."], "members": [{"member": "O_i", "note": "HSE06's and r²SCAN's rest on an extended curve.", "HSE06": 1.36, "DD-r²SCAN": 1.42, "HISS": 1.55, "r²SCAN": 0.94}, {"member": "O_i–O_i", "HSE06": 1.28, "DD-r²SCAN": 1.37, "HISS": 1.54}, {"member": "Ga_In–O_i", "note": "It lies on site 2 of In's 2 kinds (6 O at a mean 2.19 Å in the crystal). r²SCAN's rests on an extended curve.", "HSE06": 1.31, "DD-r²SCAN": 1.4, "HISS": 1.54, "r²SCAN": 0.99}, {"member": "Zr_In–O_i", "note": "It lies on site 2 of In's 2 kinds (6 O at a mean 2.19 Å in the crystal). 0 is never the stable charge. Its own record has further notes. HSE06's, DD-r²SCAN's, HISS's and r²SCAN's rest on an extended curve."}, {"member": "Mo_In–O_i", "note": "It lies on site 2 of In's 2 kinds (6 O at a mean 2.19 Å in the crystal). r²SCAN's rests on an extended curve.", "DD-r²SCAN": 0.88, "HISS": 0.97, "r²SCAN": 0.68}, {"member": "Hf_In–O_i", "note": "It lies on site 2 of In's 2 kinds (6 O at a mean 2.19 Å in the crystal). 0 is never the stable charge. Its own record has further notes. HSE06's, DD-r²SCAN's, HISS's and r²SCAN's rest on an extended curve."}]}, {"quantity": "the classical barrier to capturing an electron, in eV, where the level is in the gap and the curves give one under 2.5", "methods_and_checks": ["DFT, in supercells of 120 to 224 sites, with the screened hybrid HSE06, r²SCAN with 1/ε∞ of exact exchange (DD-r²SCAN), the middle-range hybrid HISS and plain r²SCAN. Each has its own band edges and its own curves, along the line between the two charges' minima. A small v is a vacancy. These missed their lab check: half of 16 in HSE06 were 0.12 to 2.3 eV where the measured activation energy is under 0.09, so a high one doesn't show that the real capture is slow."], "members": [{"member": "O_i", "HSE06": 0.0, "DD-r²SCAN": 0.03, "HISS": 0.02, "r²SCAN": 0.01}, {"member": "O_i–O_i", "HSE06": 0.0, "DD-r²SCAN": 0.02, "HISS": 0.02}, {"member": "Ga_In–O_i", "note": "It lies on site 2 of In's 2 kinds (6 O at a mean 2.19 Å in the crystal).", "HSE06": 0.0, "DD-r²SCAN": 0.03, "HISS": 0.02, "r²SCAN": 0.0}, {"member": "Zr_In–O_i", "note": "It lies on site 2 of In's 2 kinds (6 O at a mean 2.19 Å in the crystal). 0 is never the stable charge. Its own record has further notes. HSE06's and r²SCAN's rest on an extended curve."}, {"member": "Mo_In–O_i", "note": "It lies on site 2 of In's 2 kinds (6 O at a mean 2.19 Å in the crystal).", "HSE06": 0.09, "DD-r²SCAN": 0.0, "HISS": 0.0}, {"member": "Hf_In–O_i", "note": "It lies on site 2 of In's 2 kinds (6 O at a mean 2.19 Å in the crystal). 0 is never the stable charge. Its own record has further notes. HSE06's and r²SCAN's rest on an extended curve."}]}, {"quantity": "the classical barrier to capturing a hole, in eV, where the level is in the gap and the curves give one under 2.5", "methods_and_checks": ["DFT, in supercells of 120 to 224 sites, with the screened hybrid HSE06, r²SCAN with 1/ε∞ of exact exchange (DD-r²SCAN), the middle-range hybrid HISS and plain r²SCAN. Each has its own band edges and its own curves, along the line between the two charges' minima. A small v is a vacancy. These missed their lab check: half of 16 in HSE06 were 0.12 to 2.3 eV where the measured activation energy is under 0.09, so a high one doesn't show that the real capture is slow."], "members": [{"member": "O_i", "note": "HSE06's, DD-r²SCAN's and r²SCAN's rest on an extended curve.", "HSE06": 0.01, "DD-r²SCAN": 0.02, "HISS": 0.0, "r²SCAN": 0.07}, {"member": "O_i–O_i", "note": "HSE06's, DD-r²SCAN's and HISS's rest on an extended curve.", "HSE06": 0.0, "DD-r²SCAN": 0.02, "HISS": 0.0}, {"member": "Ga_In–O_i", "note": "It lies on site 2 of In's 2 kinds (6 O at a mean 2.19 Å in the crystal). DD-r²SCAN's, HISS's and r²SCAN's rest on an extended curve.", "HSE06": 0.0, "DD-r²SCAN": 0.03, "HISS": 0.0, "r²SCAN": 0.06}, {"member": "Zr_In–O_i", "note": "It lies on site 2 of In's 2 kinds (6 O at a mean 2.19 Å in the crystal). 0 is never the stable charge. Its own record has further notes.", "HSE06": 0.02, "DD-r²SCAN": 0.0, "HISS": 0.01}, {"member": "Mo_In–O_i", "note": "It lies on site 2 of In's 2 kinds (6 O at a mean 2.19 Å in the crystal)."}, {"member": "Hf_In–O_i", "note": "It lies on site 2 of In's 2 kinds (6 O at a mean 2.19 Å in the crystal). 0 is never the stable charge. Its own record has further notes.", "HSE06": 0.02, "DD-r²SCAN": 0.0, "HISS": 0.01}]}]}